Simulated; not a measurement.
{"reaction": "GeMe2(NMe2)2 → GeMe2(NMe2) + NMe2", "what": "Loss of NMe2 from bis(dimethylamino)dimethylgermane as a radical, in the gas", "ligands": {"Me": "methyl", "NMe2": "dimethylamido"}, "about": "Each species is calculated as one uncharged molecule in vacuum, in its lowest form found, whatever its form in a real solid, liquid or vapour. Molecules are chosen to fill series, and some have never been made.", "series": ["Loss of NMe2 from MMe2(NMe2)2 as a radical, in the gas", "Loss of X from GeMe2X2 as a radical, in the gas", "Loss of NMe2 from Ge(NMe2)2Z2 as a radical, in the gas", "Loss of NMe2 from Ge(NMe2)ₙMe₄₋ₙ as a radical, in the gas"], "method": {"program": "The DFT code, in Gaussian basis sets, with all electrons and scalar relativity (X2C).", "structures": "Shapes, conformers and spins were searched with the learned potential OrbMol-v2. The lowest few of each spin were then relaxed in PBE0-D3(BJ), which also gave the harmonic vibrations. That used x2c-TZVPPall on C and H, and the energies' basis on other atoms.", "energies": "Single points on those structures, each with a search for lower electronic states, in x2c-TZVPPall (quadruple zeta from K on) with added diffuse functions, and with no counterpoise correction. Open shells are unrestricted, and so is a singlet where that lowers it. Each species has the spin that is lowest in ωB97M-V, which is the main method. ωB97M(2) is a double hybrid.", "CCSD(T)": "On restricted Hartree–Fock orbitals, in x2c-TZVPPall, plus MP2's change on going to x2c-QZVPPall with added diffuse functions. Hf to Hg instead have cc-pwCVTZ-PP and cc-pwCVQZ-PP, with core potentials. The valence is correlated, with any shells just under it, and the rest is frozen. It isn't extrapolated to a complete basis.", "thermal_terms": "An ideal gas at 1 bar, of rigid rotors with PBE0-D3(BJ)'s unscaled harmonic vibrations. The entropy of modes under about 100 cm⁻¹ is damped by Grimme's formula. Only one conformer counts, so entropies and free energies of floppy molecules are rough. All the methods share these terms, and the spin–orbit shift.", "charges_and_bond_orders": "Intrinsic charges and spin populations come from the DFT code's own form of intrinsic atomic orbitals, and bond orders are Wiberg–Mayer indices in similar orbitals.", "spin_orbit_coupling": "Only degenerate radicals' first-order lowering is counted, from their PBE0 orbitals, or for a free atom from the DFT code's built-in PBE atom."}, "check_against_measurements": "This reaction counts as unchecked, as the check had too few cases like it. On 36 measured main-group bond enthalpies (nearly all to H, halogens or alkyls, and none of them to Ga or In), ωB97M-V is off by a mean of 10 kJ/mol (3.1%), and passes the marks that were set beforehand.", "check_of_the_search": "Of 139 random reactions that were searched again, with 2.5 times the effort and other random starts, 0 of 263 species and 2 of 32 saddles came out over 4 kJ/mol lower. The largest fall in a barrier was 41 kJ/mol (13%). The reaction enthalpies moved by a mean of 0.1 kJ/mol (0.04%). That leaves out 1 whose repeat hadn't ended.", "products_less_reactants": {"enthalpy_at_298_K_kJ_per_mol": {"ωB97M-V": 305.8, "PBE0-D3(BJ)": 289.9, "r²SCAN-D4": 272.1, "ωB97M(2)": 316.3, "CCSD(T)": 316.4}, "agreement": "The 5 values agree on its sign. They span 44 kJ/mol, or 14% of ωB97M-V's.", "its_parts_kJ_per_mol": {"ωB97M-V electronic energy": 318.3, "spin–orbit shift": 0.0, "PBE0-D3(BJ) zero-point energy": -15.2, "heating to 298 K": 2.7}, "PBE0-D3(BJ)_entropy_at_298_K_J_per_mol_K": 200, "ωB97M-V_Gibbs_energy_at_1_bar_kJ_per_mol": {"298 K": 246, "500 K": 205, "700 K": 165}, "D3(BJ)_dispersion's_part_of_PBE0's_value_kJ_per_mol": 17.9}, "the_broken_bond_in_PBE0-D3(BJ)": {"ligand": "NMe2", "distances_Å": {"Ge–N": 1.839}, "bond_order": 0.84, "relaxed_force_constant_N_per_m": 311, "ligand's_intrinsic_charge_e": -0.34, "ligand's_Bader_charge_e": -0.56, "electronic_energy_to_part_the_unrelaxed_fragments_kJ_per_mol": 325, "their_relaxation_afterwards_kJ_per_mol": {"the rest": -22, "the ligand": -2}}, "ceilings_on_the_rate": {"method": "A rough ceiling, as no path was searched: the equilibrium constant, times the rate at which the two products would rejoin if every collision of hard spheres 5 Å across did so, and at most kT/h. A barrier to rejoining, a change of spin or the need to line up makes the real rate lower, perhaps by powers of ten. It's the forward rate alone, in the high-pressure limit, so a small molecule at a reactor's pressure can be far slower, and a surface far faster. The rates aren't checked against measurements, and an error of 10 kJ/mol changes one 8-fold at 300 °C. The methods share their entropies, whose error can be tenfold too, and isn't in the spread.", "200 °C": {"log10_of_the_rate_per_s": {"ωB97M-V": -13.4, "PBE0-D3(BJ)": -11.7, "r²SCAN-D4": -9.7, "ωB97M(2)": -14.6, "CCSD(T)": -14.6}, "spread_across_methods_in_powers_of_ten": 4.9, "in_ωB97M-V": {"set_by": "the products' parting", "ΔH_kJ_per_mol": 305, "log10_of_the_prefactor_of_exp(−ΔH/RT)_per_s": 20.2}}, "300 °C": {"log10_of_the_rate_per_s": {"ωB97M-V": -7.6, "PBE0-D3(BJ)": -6.1, "r²SCAN-D4": -4.5, "ωB97M(2)": -8.5, "CCSD(T)": -8.5}, "spread_across_methods_in_powers_of_ten": 4.0, "in_ωB97M-V": {"set_by": "the products' parting", "ΔH_kJ_per_mol": 304, "log10_of_the_prefactor_of_exp(−ΔH/RT)_per_s": 20.1}}, "400 °C": {"log10_of_the_rate_per_s": {"ωB97M-V": -3.5, "PBE0-D3(BJ)": -2.2, "r²SCAN-D4": -0.8, "ωB97M(2)": -4.3, "CCSD(T)": -4.3}, "spread_across_methods_in_powers_of_ten": 3.4, "in_ωB97M-V": {"set_by": "the products' parting", "ΔH_kJ_per_mol": 303, "log10_of_the_prefactor_of_exp(−ΔH/RT)_per_s": 20.0}}}, "species": [{"species": "GeMe2(NMe2)2", "name": "bis(dimethylamino)dimethylgermane", "formula": "C6H18GeN2", "spin": "singlet", "starts_relaxed": {"by the learned potential": 32, "by DFT, until clearly higher": 3}, "in_PBE0-D3(BJ)": {"bonds_to_the_centre": [{"ligand": "Me", "count": 2, "distances_Å": {"Ge–C": 1.948}, "bond_order": 0.87, "relaxed_force_constant_N_per_m": 255, "ligand's_intrinsic_charge_e": -0.26}, {"ligand": "NMe2", "count": 2, "distances_Å": {"Ge–N": 1.839}, "bond_order": 0.84, "relaxed_force_constant_N_per_m": 311, "ligand's_intrinsic_charge_e": -0.34}], "angles_degrees": {"C–Ge–C": [112], "C–Ge–N": [108, 113, 114], "N–Ge–N": [103]}, "centre's_charge_e": {"intrinsic": 1.19, "Bader": 1.9}, "dipole_moment_D": 0.95, "highest_filled_level_eV": -5.84, "orbital_gap_eV": 5.55, "zero_point_energy_kJ_per_mol": 623.6, "entropy_at_298_K_J_per_mol_K": 493, "strongest_harmonic_infrared_bands_[cm⁻¹,km/mol]": [[804, 90], [993, 172], [1238, 113], [2943, 443], [3023, 231]], "atoms_Å": "Ge 0.000 0.000 0.000; C 0.432 -1.443 1.235; H 0.624 -1.064 2.240; H -0.408 -2.136 1.286; H 1.312 -1.986 0.889; C -1.425 1.136 0.688; H -1.059 1.683 1.558; H -1.739 1.854 -0.069; H -2.290 0.546 0.996; C 1.474 2.004 -1.291; N 1.558 0.911 -0.353; C 2.464 1.182 0.732; H 2.454 2.190 -1.747; H 1.147 2.950 -0.827; H 0.774 1.757 -2.091; H 2.526 0.327 1.408; H 2.184 2.066 1.330; H 3.474 1.365 0.346; C -1.882 -0.999 -1.861; N -0.516 -0.589 -1.663; C 0.421 -1.418 -2.382; H -2.083 -2.033 -1.531; H -2.143 -0.948 -2.925; H -2.566 -0.338 -1.327; H 1.440 -1.074 -2.199; H 0.361 -2.483 -2.103; H 0.233 -1.356 -3.461"}}, {"species": "GeMe2(NMe2)", "name": "(dimethylamido)dimethylgermanium", "formula": "C4H12GeN", "spin": "doublet", "⟨S²⟩_in_ωB97M-V": 0.753, "starts_relaxed": {"by the learned potential": 24, "by DFT, until clearly higher": 1}, "in_PBE0-D3(BJ)": {"bonds_to_the_centre": [{"ligand": "Me", "count": 2, "distances_Å": {"Ge–C": 1.968}, "bond_order": 0.93, "relaxed_force_constant_N_per_m": 227, "ligand's_intrinsic_charge_e": -0.24}, {"ligand": "NMe2", "count": 1, "distances_Å": {"Ge–N": 1.851}, "bond_order": 0.99, "relaxed_force_constant_N_per_m": 299, "ligand's_intrinsic_charge_e": -0.25}], "angles_degrees": {"C–Ge–C": [109], "C–Ge–N": [106]}, "centre's_charge_e": {"intrinsic": 0.71, "Bader": 1.22}, "centre's_intrinsic_spin_population": 0.65, "dipole_moment_D": 0.59, "highest_filled_level_eV": -4.85, "orbital_gap_eV": 2.91, "zero_point_energy_kJ_per_mol": 405.6, "entropy_at_298_K_J_per_mol_K": 414, "strongest_harmonic_infrared_bands_[cm⁻¹,km/mol]": [[834, 44], [999, 85], [1238, 59], [2972, 231], [3029, 85]], "atoms_Å": "Ge 0.000 0.000 0.000; C 1.299 -0.942 1.139; H 1.870 -0.204 1.703; H 0.769 -1.593 1.837; H 1.996 -1.536 0.549; C -1.112 1.172 1.123; H -0.460 1.844 1.683; H -1.688 0.565 1.826; H -1.793 1.775 0.525; C -2.391 -0.923 -1.250; N -1.141 -1.307 -0.647; C -0.591 -2.500 -1.238; H -2.786 -0.022 -0.779; H -3.133 -1.720 -1.117; H -2.305 -0.734 -2.331; H -1.284 -3.339 -1.104; H 0.351 -2.770 -0.758; H -0.407 -2.397 -2.318"}}, {"species": "NMe2", "name": "dimethylaminyl radical", "formula": "C2H6N", "smiles": "C[N]C", "spin": "doublet", "⟨S²⟩_in_ωB97M-V": 0.754}], "run_times": ["search over shapes, conformers and spins, with the learned potential OrbMol-v2, 3 runs (9 to 27 atoms): 11 to 280 s each on 4 vCPUs (AMD EPYC).", "PBE0-D3(BJ) relaxations and vibrations, in the DFT code (27 atoms): 294 s on 16 vCPUs (AMD EPYC).", "single points in four functionals, with PBE0's charges and bond orders, in the DFT code (27 atoms): 117 s on 16 vCPUs (AMD EPYC).", "PBE0-D3(BJ) relaxations and vibrations, in the DFT code (18 atoms): 182 s on 8 vCPUs (AMD EPYC).", "single points in four functionals, with PBE0's charges and bond orders, in the DFT code (18 atoms): 97 s on 8 vCPUs (AMD EPYC).", "PBE0-D3(BJ) relaxations and vibrations, in the DFT code (9 atoms): 16 s on 4 vCPUs (AMD EPYC).", "single points in four functionals, with PBE0's charges and bond orders, in the DFT code (9 atoms): 31 s on 4 vCPUs (AMD EPYC).", "CCSD(T) in a triple-zeta basis, and MP2 in a quadruple-zeta one, in the DFT code (27 atoms): 32 s on one H200.", "CCSD(T) in a triple-zeta basis, and MP2 in a quadruple-zeta one, in the DFT code, in which at least one calculation stopped for want of memory (18 atoms): 92 s on 16 vCPUs (AMD EPYC).", "CCSD(T) in a triple-zeta basis, and MP2 in a quadruple-zeta one, in the DFT code (18 atoms): 759 s on 32 vCPUs (AMD EPYC).", "CCSD(T) in a triple-zeta basis, and MP2 in a quadruple-zeta one, in the DFT code (9 atoms): 28 s on 8 vCPUs (AMD EPYC).", "PBE0-D3(BJ) single points of the two unrelaxed fragments, in the DFT code (18 atoms): 7 s on 8 vCPUs (AMD EPYC)."]}